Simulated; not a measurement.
{"fragment": "CH3CH2CH3", "formula": "C3H8", "face": "RhAl(110)", "about": "Part of a network of reactions for the thermal atomic layer deposition of RhAl on itself. The slab was cut from the crystal at rev-vdW-DF2's lattice (a = 2.990 Å), and is 6.4 Å thick, with its lowest 50% of atoms held and Al and Rh outermost. In rev-vdW-DF2 it had the lowest surface energy of 8 endings of 5 low-index faces that aren't polar, each in its smallest cell, at chemical potentials midway between those of the film's equilibria with its two neighbouring solids. In rev-vdW-DF2's tests of this slab with Cl, CO and an adatom, a finer k-mesh than the energies' moved an energy of adsorption by up to 0.04 eV (2.3%), a wider cell (where the site was the same) by 0.009 eV (0.5%), and more held layers by 0.06 eV (3.7%), where the percentages are of those energies' mean size.", "method": "Plane-wave PAW DFT. rev-vdW-DF2 made the structures and vibrations, from starts that learned potentials proposed, and r²SCAN+rVV10, optB88-vdW and RPBE are single points on those structures. optB88-vdW is close kin to rev-vdW-DF2, so their agreement shows little, and RPBE has no dispersion, so it binds large fragments too weakly. A star marks what is adsorbed. Each fragment is alone in its cell on a clean face, where a film that grows is crowded and rough. Energies are electronic, with no zero-point energy unless they say so. The slab is Al32Rh32, with its lowest 32 atoms held, in a cell of 1.01 nm² by 25 Å, with a dipole correction. Its k-mesh is 2×2 shifted for structures and 3×3 for energies, which are extrapolated from a Gaussian smearing of 0.2 eV. Each energy had a search for lower electronic states. rev-vdW-DF2's also tested for a magnet, and the other methods have spin only where it found one. Free molecules and solids were relaxed in rev-vdW-DF2 too, in cells and meshes of their own, and each method has one cutoff for them and the slab. Atoms count as bonded within 1.22 times the sum of their covalent radii plus 0.1 Å, and hollows of different stacking aren't told apart. Wavenumbers are with the slab held still, so by the reduced mass the stretch of a bond to one of its atoms is too low, by up to about half where that atom is much the lighter.", "search": "The learned potential PET-MAD relaxed 112 starts, which were made by docking it at random sites. It then tried 64 changes to the lowest. Another learned potential relaxed 144 more starts. DFT relaxed 5 of the proposed structures.", "known_errors": ["Against 9 binding energies of H, O and small molecules on Ru, Rh and Ir, derived from measurements, the mean absolute error was 0.33 eV (29% of the mean size) in rev-vdW-DF2, 0.49 (43%) in r²SCAN+rVV10, 0.33 (29%) in optB88-vdW and 0.29 (25%) in RPBE. In rev-vdW-DF2, all of them were too strong. RPBE's error is mostly that of NH₃ and two alkanes, which it binds too weakly or not at all. In rev-vdW-DF2, 7 differences between them of over 0.2 eV (0.61 on average) were 25% off, and 100% had the right sign. So rev-vdW-DF2 missed our pass mark (0.2 eV and 25%, with differences under 50% off and 85% right in sign). Trends between faces are barely tested. No measured case had a halogen, a precursor or a large ligand, or was on Mo or a compound.", "A random 75 early fragments were searched again, about three times as hard and from another seed. In rev-vdW-DF2 that found a state over 0.1 eV lower (3% of a mean formation energy) in 6 of them, by at most 0.8 eV. The larger ones among them had had about 50 to 65 starts on PET-MAD, where later ones have 112."], "adsorption_energy_eV": {"reaction": "CH3CH2CH3(g) → CH3CH2CH3*", "rev-vdW-DF2": -0.38, "r²SCAN+rVV10": -0.45, "optB88-vdW": -0.43, "RPBE": 0.19, "range": "0.64 eV, 177% of their mean size (0.07 eV without RPBE)", "signs": "differ, but only by RPBE's"}, "formation_energy_eV": {"reaction": "3 CH4(g) → CH3CH2CH3* + 2 H2(g)", "rev-vdW-DF2": 0.96, "r²SCAN+rVV10": 1.06, "optB88-vdW": 0.9, "RPBE": 1.79, "range": "0.89 eV, 76% of their mean size (0.16 eV without RPBE)", "signs": "agree"}, "desorption": {"about": "Whole, by detailed balance with an ideal gas, assuming that every collision sticks with no barrier, on 15 sites a nm². It may react sooner. The adsorbate's atoms vibrate harmonically on a rigid slab, with imaginary modes and those under 50 cm⁻¹ raised to that, which understates the entropy of what is loosely bound.", "°C": [200, 300, 400], "rev-vdW-DF2_zero_point_change_on_adsorbing_eV": -0.02, "free_energy_of_adsorption_at_10_Pa_eV": {"rev-vdW-DF2": [0.7, 0.92, 1.13], "r²SCAN+rVV10": [0.62, 0.84, 1.06], "optB88-vdW": [0.65, 0.86, 1.08]}, "log10_rate_constant_per_s": {"rev-vdW-DF2": [11.5, 12.1, 12.5], "r²SCAN+rVV10": [10.7, 11.5, 11.9], "optB88-vdW": [11.0, 11.6, 12.1], "range": [0.8, 0.6, 0.6]}, "unbound_at_this_structure_or_too_weakly_bound_for_a_rate_in": ["RPBE"]}, "in_rev-vdW-DF2": {"bonded": "no bond to the slab", "bonds_to_the_slab_Å": "none, and the nearest contact is 2.09 Å", "own_bonds_Å": {"C1–C5": 1.52, "C5–C8": 1.52}, "bader_charge_e": -0.01, "bader_charges_e": {"C1": 0.02, "C5": 0.05, "C8": 0.02}, "work_function_eV": {"clean": 5.05, "with_it": 4.67}, "largest_move_of_a_slab_atom_Å": 0.04, "wavenumbers_cm-1": "7 32 46 88 97 146 234 282 366 711 862 866 903 1042 1138 1155 1197 1306 1344 1350 1368 1426 1436 1444 1449 2516 2920 2922 2944 2981 2987 2994 2995", "poses_and_their_eV_above_it_on_the_structures_mesh": [["no bond to the slab", 0.0], ["no bond to the slab", 0.02]], "structure_Å": "C1 0.00 0.00 3.56; H2 0.86 -0.63 3.27; H3 0.01 0.07 4.66; H4 0.17 1.01 3.15; C5 -1.31 -0.59 3.07; H6 -2.16 0.06 3.32; H7 -1.29 -0.60 1.93; C8 -1.57 -2.01 3.55; H9 -1.65 -2.04 4.65; H10 -2.50 -2.43 3.13; H11 -0.74 -2.68 3.26"}, "run_times": ["a search for a fragment's poses with the learned potential PET-MAD (75 atoms): 286 s on 16 vCPUs (AMD EPYC).", "relaxations with a learned potential, and not DFT (75 atoms): 16 s on one shared H100.", "rev-vdW-DF2 relaxation of a slab, 6 runs (64 to 75 atoms): 21 to 347 s each on 16 vCPUs (AMD EPYC, Intel Xeon).", "rev-vdW-DF2 single point on a slab, with a search for lower electronic states, 3 runs (64 to 75 atoms): 12 to 418 s each on 16 vCPUs (AMD EPYC, Intel Xeon).", "r²SCAN+rVV10 single point on a slab, with a search for lower electronic states, 2 runs (64 to 75 atoms): 72 to 82 s each on 16 vCPUs (AMD EPYC).", "optB88-vdW single point on a slab, with a search for lower electronic states, 2 runs (64 to 75 atoms): 21 to 27 s each on 16 vCPUs (AMD EPYC).", "RPBE single point on a slab, with a search for lower electronic states, 2 runs (64 to 75 atoms): 18 to 91 s each on 16 vCPUs (AMD EPYC, Intel Xeon).", "rev-vdW-DF2 force constants of an adsorbate by finite differences in the DFT code, 2 runs (75 atoms): 317 to 380 s each on 16 vCPUs (AMD EPYC)."]}